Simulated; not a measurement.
{"formula": "EuSn3", "space_group": "Pm-3m", "property": "surface energy and work function", "of": {"face": "(1 1 0)", "terminations": ["EuSn, with 2 Sn at 1.68 Å beneath it as cut", "2 Sn, with EuSn at 1.68 Å beneath it as cut"]}, "method": {"name": "r²SCAN on a slab", "program": "dft", "known_error": "In our r²SCAN tests on four faces of Fe and Ni, work functions were 0.25 to 1.0 eV too low, and Fe's mean surface energy matched measurement; other magnets' are untested."}, "notes": ["The slab was started in the crystal's magnetic order, and no other was tried at the face.", "The surface stress is rough: in our test on one face of a metal, it went from 0.8 to 1.9 N/m with the mesh and the thickness.", "The moments are sizes, for each element's outermost atoms, however deep those lie. Each is within a sphere whose radius is about 0.4 of its atom's shortest bond, so a change in that bond at the face changes the value by that alone.", "The cut breaks 18.8 Eu–Sn (3.36 Å) and 18.8 Sn–Sn (3.36 Å) bonds per nm², for the two new faces together.", "The slab's two sides differ, so its energy and stress are their means, and any pair of numbers is in the order of the terminations.", "The slab is bare and stoichiometric. A learned potential (PET-OMat) chose its cut and starting positions, from which r²SCAN relaxed it, with its middle held. A reconstruction may have been missed, and no other thickness was tried.", "The values leave out spin–orbit coupling.", "The remaining notes are on the crystal's structure and ground state.", "r²SCAN puts Eu's filled 4f levels too high, which narrows the gap of a compound of divalent Eu or closes it, and its volume can be 5% too small.", "r²SCAN can choose the wrong magnetic order in a metal."], "caution": "The crystal's structure or ground state is in some doubt; see the notes after the results.", "values": {"mean_surface_energy_J_per_m2": 0.63, "work_function_eV": [3.2, 4.19], "mean_tensile_surface_stress_averaged_over_directions_N_per_m": 0.5, "outer_atoms_move_out_from_slab_middle_A": [{"Eu": -0.13, "Sn": 0.1}, {"Sn": -0.17}], "moment_within_spheres_of_topmost_atoms_μB": [{"Eu": 6.89}, {"Eu": 6.86}], "their_moment_within_spheres_in_the_crystal_μB": [{"Eu": 6.83}, {"Eu": 6.83}]}, "structure": {"cell": {"a": 4.756}, "sites": [["Eu", "1a", 0, 0, 0], ["Sn", "3c", 0, 0.5, 0.5]], "relaxed_in": "r²SCAN", "starting_structure": "a calculated one from the Materials Project", "slab": {"atoms": 32, "thickness_A": 13.5, "surface_cell": {"a": 6.73, "b": 9.51, "gamma": 90.0}}}, "ground_state": {"method": "r²SCAN", "program": "dft", "energy_above_hull_meV_per_atom": 0, "magnetic_order": "antiferromagnetic"}, "notes_on_the_results": {"notes": ["Another cut of this face gives 0.63 J/m².", "The remaining notes are on the crystal's structure and ground state.", "Learned potentials relaxed some other structures of this formula and put them higher, and DFT didn't calculate them, so one may still be lower."]}, "run_times": {"this_property": ["The learned potential PET-OMat, first guess at the structure, which DFT may not use (8 atoms): 9 s on 4 vCPUs (Intel Xeon).", "The learned potential PET-OMat, screening and relaxations of candidate slabs, 3 runs (at most 96 atoms): from 29 s (1 face) to 73 s (9 faces) on 16 vCPUs (AMD EPYC), summing to 2.2 min.", "r²SCAN relaxation in a fixed cell, 5 runs (spin-polarised, cell with vacuum): from 55 s (32 atoms, 24 k-points, 5 steps) to 3.1 min (32 atoms, 36 k-points, 6 steps) on 16 vCPUs, summing to 8.8 min.", "r²SCAN single point, 9 runs (spin-polarised): from 28 s (8 atoms, 1,008 k-points) to 2.9 min (32 atoms, 54 k-points, cell with vacuum) on 16 vCPUs, summing to 11 min.", "Together these used 5.8 vCPU-hours.", "These runs were for 5 cuts of its faces together."]}}